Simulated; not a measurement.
{"formula": "MnCl2", "space_group": "R-3m", "property": "band gap and magnetic moments under pressure", "method": {"name": "r²SCAN+U+rVV10 (U = 1.7 eV on Mn), from cells of slightly less and more volume with the shape and atoms relaxed, at 0 K", "program": "dft", "known_error": "In our tests of r²SCAN on nine mostly stiff crystals without moments, the gap's dE/d ln V was on average 1.0 eV from the measured one and its dE/dP 7 meV per GPa, though a soft crystal's error per GPa can be many times that, and those tests say nothing of a magnet's slopes."}, "notes": ["Its molecules, chains or layers are only weakly bound to one another, so the modulus, and any slope per GPa, is rough.", "The remaining notes are on the crystal's structure and ground state.", "In our tests on five chlorides and bromides, the gap in r²SCAN with a U was up to 1.5 eV too narrow.", "r²SCAN+U+rVV10 can choose the wrong magnetic order, or give one to a crystal that really has none."], "structure": {"cell": {"a": 3.692, "c": 17.423}, "sites": [["Mn", "3a", 0, 0, 0], ["Cl", "6c", 0, 0, 0.2536]], "relaxed_in": "r²SCAN+U+rVV10 (U = 1.7 eV on Mn)", "starting_structure": "a calculated one from the Materials Project"}, "values": {"gap_slope_with_pressure_meV_per_GPa": -67.0, "gap_slope_with_log_volume_eV": 1.41, "least_direct_gap_slope_with_log_volume_eV": 1.32, "log_moment_slope_with_log_volume": 0.01, "hydrostatic_bulk_modulus_GPa": 21.1}, "measured": ["Measured: bulk modulus 17.8 GPa."], "ground_state": {"method": "r²SCAN+U+rVV10", "program": "dft", "energy_above_hull_meV_per_atom": 0, "band_gap_eV": 3.92, "magnetic_order": "antiferromagnetic"}, "notes_on_the_results": {"notes": ["With 2% less and more volume (steps of 0.02 in ln V), and the shape and atoms relaxed, in the same magnetic order, the pressure changes by +0.47 and −0.38 GPa, which is a bulk modulus of 21.1 GPa. Each 1% of volume changes a by 0.15% and c by 0.70%.", "The r²SCAN+U+rVV10 gap changes by −29 meV when squeezed and by +28 meV when stretched, so dE/d ln V is 1.41 eV and dE/dP is −67.0 meV per GPa.", "The least direct gap changes by −27 meV when squeezed and by +26 meV when stretched, so its dE/d ln V is 1.32 eV and its dE/dP is −62.8 meV per GPa.", "The integral of the spin density's size, which is 1.66 μB per atom, changes by −0.02% when squeezed and by +0.02% when stretched, so d ln m/d ln V is 0.01."]}, "run_times": {"this_property": ["r²SCAN+U+rVV10 relaxation in a fixed cell, 5 runs (6 atoms, 338 k-points, spin-polarised): from 5 s (1 step) to 11 s (3 steps) on 16 vCPUs (AMD EPYC), summing to 40 s.", "r²SCAN+U+rVV10 single point with band energies, 3 runs (6 atoms, 338 k-points, bands at 21 k-points, spin-polarised): 12 s each on 4 vCPUs (AMD EPYC), summing to 36 s.", "Together these used 13 vCPU-minutes."]}}